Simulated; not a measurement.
{"material": "P4/mmm MnAl(001) on F-43m AlAs(100)", "family": "metals on semiconductors and insulators", "design": {"substrate": "AlAs", "film": "MnAl", "fit": 1}, "method": "One abrupt interface between two stoichiometric slabs in vacuum, at 0 K, with the film strained to the substrate. Indices are on the axes of each space group's standard setting. Each crystal was relaxed beforehand in r²SCAN+rVV10 in VASP. The learned potential PET-MAD ranked its faces and endings, and with D3 chose the arrangement, and but for magnetic metals and some other magnets set the film's thinning and inner displacements and each slab's far face, which DFT holds as they are. r²SCAN+rVV10 in our DFT code (PAW, 480 eV, dipole correction) relaxed up to 6 Å on each side of the interface, and the same atoms of each slab alone, for up to three pairs of endings. The values are those of the pair with the highest work of separation less the cost of its two cuts, which is the potential's less what the bare slabs gain in DFT. Band edges are those of the unstrained bulk crystals in HSE06, plus any spin–orbit shift from r²SCAN in VASP, lined up by the atoms' potentials in each slab's middle, and followed to the interface along any field there.", "check_against_measurements": {"summary": "The barriers were compared with published measurements on 249 pairs, whatever face was measured and with a pair's two barriers related by its measured gap, and were 0.45 eV off for electrons and 0.53 for holes (root mean square), with the largest misses on wide gaps. Their differences between two substrates under one metal beat predicting none, though for electrons only narrowly without the gaps of over 5 eV, but those between two metals on one substrate didn't: they were 0.44 eV off against 0.38, though 70% of those measured at 0.2 eV or more had the right sign. The works were compared with those of 62 pairs, mostly from liquid drops on ceramics or glass and then raised by 28% (the median by which the solid metals' calculated surface energies exceed their liquids' measured surface tensions), and were 0.76 J/m² too high on average, most of all on nitrides, SiC and diamond, and their differences were worse than predicting none (1.04 against 0.54 J/m²). The dipole is unchecked. Where two metals' barriers were calculated to differ by 0.65 eV or more, the measured difference was typically a third of that, so a ranking of metals is the calculation's, and may not hold in real contacts. The 25 electron barriers that were calculated at 0.6 eV or less, with 1.5 eV or more for holes, were 0.5 eV too low on average. About a fifth of the library was added after this comparison: most of its magnets, ordered alloys and semimetals, every crystal of over 24 atoms, and those with Pr, Nd or a noble gas. Eleven electron barriers with those metals, seven of them Cr's, were then 0.77 eV off, or 0.43 without Cr on BN, which was 2.2 eV too low. Three more were stopped unfinished.", "properties": {"electron barrier": {"bar": "missed, with an error in a change of substrate of 0.63 eV, against a bar of 0.40 and 1.31 for predicting no change", "least_change_taken_as_resolved": "0.65 eV"}, "hole barrier": {"bar": "missed, with an error in a change of substrate of 0.80 eV, against a bar of 0.40 and 1.71 for predicting no change", "least_change_taken_as_resolved": "0.8 eV"}}, "failed": {"a barrier's change between two metals on one substrate": "an error of 0.44 eV, against a bar of 0.40 and 0.38 for predicting no change", "work of separation": "an error in a change of 1.04 J/m², against a bar of 0.45 and 0.54 for predicting no change"}}, "known_limit": "Against measurements of liquid metals on crystals with a gap, this method's works of separation did worse than predicting no change. They are those of ideal, clean faces, and can be many times the measured ones, above all on diamond, SiC and nitrides. Our DFT code often warns that a k-mesh, which is shifted off Γ, lacks the crystal's symmetry. For 107 bulk crystals with that warning, the HSE06 gaps were within 0.1 eV of VASP's. Its effect on the slabs is untested.", "warnings": ["r²SCAN often makes a magnetic metal's moments too large, as it may MnAl's.", "Nothing tests how far the two crystals would react in time, or whether this interface could be grown. Other faces, endings or oxygen contents can give very different values."], "caution": "Some of these results are doubtful; see the notes after them.", "substrate": {"formula": "AlAs", "space_group": "F-43m", "lattice_lengths_A": [5.667, 5.667, 5.667], "face": "(100)", "cells_in_the_ending": 2, "outer_planes_before_relaxing": "As, Al₂ at 1.4 Å, As₂ at 2.8 Å", "on_the_relaxed_bare_face": "each element's outermost atom lies at a depth of 0.0 Å for As and 1.8 Å for Al", "hse06_gap_eV": 1.98, "r2scan_rvv10_gap_without_spin_orbit_coupling_eV": 1.76, "spin_orbit_coupling_included": true, "bare_ionisation_energy_eV": 6.67, "bare_electron_affinity_eV": 4.69}, "film": {"formula": "MnAl", "space_group": "P4/mmm", "lattice_lengths_A": [2.79, 2.79, 3.52], "face": "(001)", "cells_in_the_ending": 1, "outer_planes_before_relaxing": "Mn, Al at 1.8 Å", "on_the_relaxed_bare_face": "each element's outermost atom lies at a depth of 0.0 Å for Mn and 1.7 Å for Al", "note": "The lattice lengths are the unstrained crystal's, and the bare levels the strained film's.", "bare_work_function_eV": 3.82}, "fit": "4 cells of MnAl(001) on 2 of AlAs(100), with [010] along [001], in 32.1 Å² and 60 atoms; the film is strained by +1.6% and +1.6% in the plane and −1.7% along its normal", "values": {"electron_barrier_eV": 1.08, "hole_barrier_eV": 0.9, "work_of_separation_J_per_m2": 2.39, "shortest_distance_across_A": 2.48, "interface_dipole_eV": -1.94}, "standard_errors": {}, "definitions": {"electron_barrier_eV": "The substrate's conduction edge less the Fermi level.", "hole_barrier_eV": "The Fermi level less the substrate's valence edge.", "work_of_separation_J_per_m2": "The energy to part the interface into two relaxed slabs, with the film still strained.", "shortest_distance_across_A": "The shortest distance between an atom of the substrate and one of the film.", "interface_dipole_eV": "How far joining raises the film's levels against the substrate's, from where a common vacuum level puts them."}, "search": ["the learned potential PET-MAD, with D3's dispersion, relaxed 32 placings of 4 pairs of endings, and has a work of separation of 3.41 J/m² for this one", "AlAs(100) is made neutral by a partly filled outer plane, and ends, before relaxing and in 2 cells of its face, in As, Al₂ at 1.4 Å, As₂ at 2.8 Å", "MnAl ends, before relaxing and in one cell of its face, in Mn, Al at 1.8 Å", "the potential has no spin, and was given Cr in place of Mn", "in the search, magnetic MnAl kept its bulk's structure throughout"], "other_endings": ["in the same DFT with AlAs ending in Al, As₂ at 1.4 Å, Al₂ at 2.8 Å, which ranks 0.23 J/m² behind: electron barrier 0.97 eV, hole barrier 1.01 eV, dipole −0.90 eV and work of separation 1.85 J/m², with a bare ionisation energy of 5.73 eV for AlAs and Mn–As nearest across (its joined cell's furthest atom, of Al, moved 0.65 Å; less sure, for a rearranged bare slab)", "in the same DFT with AlAs ending in Al, As₂ at 1.4 Å, Al₂ at 2.8 Å and MnAl ending in Al, Mn at 1.8 Å, which ranks 0.31 J/m² behind: electron barrier 0.91 eV, hole barrier 1.07 eV, dipole −0.27 eV and work of separation 1.77 J/m², with a bare ionisation energy of 5.73 eV for AlAs, a bare work function of 4.39 eV for MnAl and Al–As nearest across (its joined cell's furthest atom, of Al, moved 0.65 Å; less sure, for a rearranged bare slab)"], "bonding": "shortest distance across 2.48 Å (Mn–As, the film's atom first); contacts within 1.17 times their covalent radii and 0.7 Å of both atoms' shortest: Mn–As 12.5 per nm² at 2.48–2.52 Å, Mn–Al 12.5 per nm² at 2.63–2.90 Å", "magnetism": ["bulk MnAl is antiferromagnetic, with 3.1 µB on Mn, which came lowest from 6 collinear starts in VASP's r²SCAN before it was relaxed, by 30 meV for each magnetic atom; longer and non-collinear orders weren't tried, and the real crystal's may differ", "in our DFT code's spheres, which differ from VASP's, its magnetic atoms nearest the interface have 3.3 to 3.6 µB on Mn, against 3.8 µB on Mn at the bare face; inside the slab they have 3.1 µB on Mn", "MnAl's cells are counted as magnetic ones, and its slab's moments needn't cancel", "with spins started as in the bulk, the joined cell has 0.4 µB, and its parts 3.7"], "moments_of_the_structures_atoms_bohr_magnetons": [0.0, -0.0, -0.0, -0.0, 0.0, -0.0, -0.0, -0.0, -0.0, -0.0, -0.0, -0.0, -0.0, -0.0, -0.0, -0.0, -0.0, -0.0, -0.0, -0.0, -0.0, 0.0, -0.01, -0.01, -0.01, -0.05, -0.05, -0.11, 0.02, -3.18, -0.0, 3.1, -0.0, -3.14, -0.01, 3.32, 0.02, -3.17, -0.0, 3.09, -0.0, -3.15, -0.01, 3.42, 0.01, -3.17, -0.0, 3.09, -0.0, -3.17, -0.02, 3.57, 0.02, -3.18, -0.0, 3.1, -0.0, -3.14, -0.01, 3.31], "structure": {"cell_A": [[4.007, 4.007, 0.0], [-4.007, 4.007, 0.0], [0.0, 0.0, 46.08]], "symbols": "As Al Al As As Al Al As As Al Al As As Al Al As As Al Al As As Al Al As As Al Al As Al Mn Al Mn Al Mn Al Mn Al Mn Al Mn Al Mn Al Mn Al Mn Al Mn Al Mn Al Mn Al Mn Al Mn Al Mn Al Mn", "substrate_atoms": 28, "positions_from_the_learned_potential_A": [[-2.0, 3.98, 6.62], [-3.48, 4.01, 8.42], [-0.53, 4.01, 8.42], [-0.0, 6.01, 9.73], [0.0, 2.0, 9.73], [2.0, 2.03, 11.16], [2.0, 5.99, 11.16], [-2.0, 4.01, 12.57], [2.0, 4.01, 12.57], [-0.0, 0.0, 13.99], [0.0, 4.01, 13.99], [-0.0, 6.01, 15.41], [0.0, 2.0, 15.41], [-2.0, 6.01, 16.82], [-2.0, 2.0, 16.82], [-2.0, 4.01, 18.24], [2.0, 4.01, 18.24], [-0.0, 0.0, 19.66], [0.0, 4.01, 19.66], [-0.03, 6.01, 21.07], [0.03, 2.0, 21.07], [2.0, 2.01, 22.55], [-2.0, 2.01, 22.41], [-2.01, 3.93, 23.9], [2.0, 4.09, 23.89], [4.0, 4.01, 25.48], [-0.01, 4.02, 25.48], [1.99, 2.01, 26.12], [-0.01, 4.01, 39.46], [-2.02, 4.01, 37.73], [-0.01, 4.01, 36.0], [-2.02, 4.01, 34.27], [-0.01, 4.01, 32.54], [-2.02, 4.01, 30.81], [-0.01, 4.01, 29.08], [-2.02, 4.01, 27.35], [1.99, 6.01, 39.46], [-0.01, 6.01, 37.73], [1.99, 6.01, 36.0], [-0.01, 6.01, 34.27], [1.99, 6.01, 32.54], [-0.01, 6.01, 30.81], [1.99, 6.01, 29.08], [-0.01, 6.01, 27.35], [1.99, 2.01, 39.46], [-0.01, 2.01, 37.73], [1.99, 2.01, 36.0], [-0.01, 2.01, 34.27], [1.99, 2.01, 32.54], [-0.01, 2.01, 30.81], [1.99, 2.01, 29.08], [-0.01, 2.01, 27.35], [3.99, 4.01, 39.46], [1.99, 4.01, 37.73], [3.99, 4.01, 36.0], [1.99, 4.01, 34.27], [3.99, 4.01, 32.54], [1.99, 4.01, 30.81], [3.99, 4.01, 29.08], [1.99, 4.01, 27.35]], "relaxed_positions_A": [[-2.0, 3.98, 6.62], [-3.48, 4.01, 8.42], [-0.53, 4.01, 8.42], [0.0, 6.01, 9.73], [0.0, 2.0, 9.73], [2.0, 2.03, 11.16], [2.0, 5.99, 11.16], [-2.0, 4.01, 12.57], [2.0, 4.01, 12.57], [0.0, 0.0, 13.99], [0.0, 4.01, 13.99], [0.0, 6.01, 15.41], [0.0, 2.0, 15.41], [-2.0, 6.01, 16.82], [-2.0, 2.0, 16.82], [-2.0, 4.01, 18.24], [2.0, 4.01, 18.24], [0.0, 0.0, 19.66], [0.0, 4.01, 19.66], [-0.02, 6.01, 21.09], [0.04, 2.0, 21.05], [1.98, 2.0, 22.56], [-1.96, 2.0, 22.42], [-2.05, 3.93, 23.91], [1.95, 4.09, 23.91], [3.91, 3.78, 25.39], [-0.1, 4.23, 25.4], [0.94, 2.0, 26.27], [-1.05, 4.01, 39.89], [-3.05, 4.01, 38.16], [-1.05, 4.01, 36.43], [-3.05, 4.01, 34.7], [-1.05, 4.01, 32.97], [-3.06, 4.01, 31.21], [-1.06, 4.04, 29.47], [-3.08, 4.01, 27.8], [0.96, 6.01, 39.89], [-1.05, 6.01, 38.16], [0.96, 6.01, 36.43], [-1.05, 6.01, 34.7], [0.96, 6.01, 32.97], [-1.05, 6.01, 31.26], [0.93, 6.01, 29.48], [-0.93, 6.01, 27.52], [0.96, 2.0, 39.89], [-1.05, 2.0, 38.16], [0.96, 2.0, 36.43], [-1.05, 2.0, 34.7], [0.96, 2.0, 32.97], [-1.05, 2.0, 31.23], [0.97, 2.0, 29.5], [-1.08, 2.0, 27.77], [2.96, 4.01, 39.89], [0.96, 4.01, 38.16], [2.96, 4.01, 36.43], [0.96, 4.01, 34.7], [2.96, 4.01, 32.97], [0.95, 4.0, 31.21], [2.95, 3.98, 29.48], [0.92, 4.0, 27.8]], "largest_force_eV_per_A": 0.065}, "notes_on_the_results": {"warnings": ["The slab of AlAs carries a field, by which its levels are put 0.18 eV higher at the interface than in its middle. The values are less sure for that.", "Alone, the slab of AlAs has states deep in its gap, as a face that isn't fully reconstructed does. Its bare levels, the dipole and the work may therefore be far from a real surface's, and so may the line-up where the crystals hardly bond.", "The MnAl that is made as a ferromagnet has extra Mn (Fang et al., Sci. Rep. 8, 2525), which this crystal lacks."]}, "run_times": ["structure search with the learned potential PET-MAD and D3 (60 atoms): 136 s on 16 vCPUs (AMD EPYC).", "r²SCAN+rVV10 potentials and edges of a bulk crystal in our DFT code (2 atoms): 4 s on 16 vCPUs (AMD EPYC).", "HSE06 band edges of a bulk crystal in our DFT code (2 atoms): 6 s on 16 vCPUs (AMD EPYC).", "r²SCAN+rVV10 relaxation of a slab in our DFT code, 8 runs (28 to 60 atoms): 23 to 2,443 s each on 16 vCPUs (AMD EPYC, Intel Xeon).", "r²SCAN+rVV10 single point of a slab in our DFT code, 7 runs (28 to 60 atoms): 18 to 368 s each on 16 vCPUs (AMD EPYC, Intel Xeon)."]}